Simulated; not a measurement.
{"material": "amorphous Ti₁O₁.₄₅N₀.₃₆ on GaAs", "family": "amorphous insulators on silicon, germanium and other cubic channels", "design": {"channel": "GaAs", "host": "Ti", "guest": null, "share": 0.3, "nitrogen": 0.2}, "what": "one periodic stack of amorphous Ti₁O₁.₄₅N₀.₃₆ and GaAs(001), with two interfaces", "formula": "Ga48Ti48As40N20O78", "method": "A stack is periodic, with two abrupt interfaces on GaAs(001), and has no native oxide, interlayer, hydrogen or fixed charge. Both of the channel's faces end in Ga. The insulator has just enough extra anions to take the electrons of the faces' cut bonds. The insulator was melted and quenched between the faces by the learned potential PET-MAD, with every mass set to 25 u, under restraints that keep the channel whole, its back bonds free of anions, the anions apart and the film unpolarised. Then r²SCAN relaxed it for up to about eight steps at one k-point, with the channel's inner planes held, and lined up the two sides by the potentials at their atoms. The insulator's edges are medians over 6 cells of the glass alone, which PET-MAD quenched and r²SCAN relaxed. They are from PBE0 with 1/ε∞ of exact exchange, in one snapshot of PET-MAD's zero-point and 300 K vibrations. The channel's edges are HSE06's at r²SCAN's lattice, with the valence edge raised as spin–orbit coupling raises r²SCAN's. The code is our DFT code, but for the channel's lattice and spin–orbit shift and the glass's ε∞, which are VASP's.", "check_against_measurements": {"summary": "This method failed its check, against internal photoemission from one group on 12 channels and photoemission from seven groups on silicon. Between channels, a change in the insulator's conduction edge over the channel's valence edge was 0.68 eV off (root mean square), where 0.5 was allowed and predicting no change gives 0.70. A change of insulator was 0.69 eV off for electrons, against 0.64, and 0.87 for holes, against 0.92. Without silica, both were about twice as far off as predicting no change. Against internal photoemission, the conduction edges of insulators other than silica lay 0.5 eV too low on silicon, on average, and 0.5 eV too high on germanium. Barriers for holes were 0.7 eV too high on average, and Al₂O₃'s and HfO₂'s on silicon 0.9 to 2.3 eV too high. Nine of the alloy channels weren't compared, SiGe among them. The channel's gap, which the barrier for electrons subtracts, is unchecked, as are the density, the permittivity and the bonds.", "properties": {}}, "caveats": ["The potential feels no long-range field, and it sets where the ions near the interface end up, and so the interface's dipole. Melting eight pairs again in r²SCAN moved their mean barriers by up to 0.7 eV, and the standard errors leave that out.", "A stack has a gap if r²SCAN gives it over 0.3 eV at its one k-point. The others are averaged in, and the mean is unsound if they are the majority.", "By our own rule, a cell is partly crystallised if its cations' strongest Bragg peak is over half a perfect crystal's. Glassy ones have 0.15 to 0.4 of it, and some lie between.", "The hybrid's gaps of these glasses can miss those of real films by about 2 eV either way. Silica's is 9.9 eV against a measured 8.9 (Afanas'ev and Stesmans, 2000)."], "this_stack": {"electron_barrier_ev": -0.042, "hole_barrier_ev": 2.247, "r2scan_gap_at_one_k_point_ev": 0.788}, "mean_of_all_stacks": {"electron_barrier_ev": 0.37, "hole_barrier_ev": 1.835, "percent_with_a_gap": 100.0}, "partly_crystallised": false, "strongest_bragg_peak_of_the_cations": 0.257, "mean_atom_of_the_channel_faces": {"bonds_to_insulator_anions": 2.062, "bonds_to_insulator_cations": 0.125, "bonds_along_the_face": 0.0, "share_with_under_four_bonds": 0.062}, "largest_force_left_ev_angstrom": 0.121, "quench_ps": 14.7, "structure_from_learned_potential": {"lattice_angstrom": [[11.336, 0.0, 0.0], [0.0, 11.336, 0.0], [0.0, 0.0, 30.267]], "sites_fractional": [["Ga", 0.9759, 0.9624, 0.466], ["Ga", 0.2253, 0.2815, 0.4699], ["Ga", 0.9724, 0.5022, 0.4596], ["Ga", 0.2718, 0.7778, 0.4687], ["Ga", 0.4635, 0.9988, 0.4704], ["Ga", 0.7653, 0.2819, 0.4867], ["Ga", 0.4673, 0.4603, 0.4653], ["Ga", 0.7422, 0.7625, 0.4709], ["As", 0.1132, 0.3878, 0.4168], ["As", 0.3586, 0.1357, 0.4218], ["As", 0.1238, 0.8689, 0.419], ["As", 0.3668, 0.6193, 0.4231], ["As", 0.6257, 0.3604, 0.4261], ["As", 0.8672, 0.1284, 0.4316], ["As", 0.6133, 0.8842, 0.4256], ["As", 0.8495, 0.6308, 0.417], ["Ga", 0.9942, 0.2424, 0.3767], ["Ga", 0.2494, 0.0021, 0.3748], ["Ga", 0.9946, 0.7454, 0.374], ["Ga", 0.2488, 0.504, 0.3725], ["Ga", 0.4972, 0.2418, 0.3763], ["Ga", 0.7469, 0.0029, 0.3783], ["Ga", 0.4998, 0.7476, 0.3769], ["Ga", 0.7385, 0.4917, 0.3744], ["As", 0.125, 0.125, 0.3277], ["As", 0.375, 0.375, 0.3277], ["As", 0.125, 0.625, 0.3277], ["As", 0.375, 0.875, 0.3277], ["As", 0.625, 0.125, 0.3277], ["As", 0.875, 0.375, 0.3277], ["As", 0.625, 0.625, 0.3277], ["As", 0.875, 0.875, 0.3277], ["Ga", 0.0, 0.0, 0.2809], ["Ga", 0.25, 0.25, 0.2809], ["Ga", 0.0, 0.5, 0.2809], ["Ga", 0.25, 0.75, 0.2809], ["Ga", 0.5, 0.0, 0.2809], ["Ga", 0.75, 0.25, 0.2809], ["Ga", 0.5, 0.5, 0.2809], ["Ga", 0.75, 0.75, 0.2809], ["As", 0.125, 0.375, 0.2341], ["As", 0.375, 0.125, 0.2341], ["As", 0.125, 0.875, 0.2341], ["As", 0.375, 0.625, 0.2341], ["As", 0.625, 0.375, 0.2341], ["As", 0.875, 0.125, 0.2341], ["As", 0.625, 0.875, 0.2341], ["As", 0.875, 0.625, 0.2341], ["Ga", 0.0, 0.25, 0.1873], ["Ga", 0.25, 0.0, 0.1873], ["Ga", 0.0, 0.75, 0.1873], ["Ga", 0.25, 0.5, 0.1873], ["Ga", 0.5, 0.25, 0.1873], ["Ga", 0.75, 0.0, 0.1873], ["Ga", 0.5, 0.75, 0.1873], ["Ga", 0.75, 0.5, 0.1873], ["As", 0.125, 0.125, 0.1405], ["As", 0.375, 0.375, 0.1405], ["As", 0.125, 0.625, 0.1405], ["As", 0.375, 0.875, 0.1405], ["As", 0.625, 0.125, 0.1405], ["As", 0.875, 0.375, 0.1405], ["As", 0.625, 0.625, 0.1405], ["As", 0.875, 0.875, 0.1405], ["Ga", 0.9985, 0.0049, 0.0924], ["Ga", 0.246, 0.2517, 0.0904], ["Ga", 0.0032, 0.5015, 0.0888], ["Ga", 0.2502, 0.7503, 0.0913], ["Ga", 0.492, 0.0013, 0.0918], ["Ga", 0.7494, 0.2556, 0.0964], ["Ga", 0.4952, 0.5048, 0.0933], ["Ga", 0.7491, 0.7556, 0.0925], ["As", 0.1272, 0.3742, 0.0383], ["As", 0.3686, 0.1262, 0.042], ["As", 0.1317, 0.8868, 0.0434], ["As", 0.3733, 0.6252, 0.0427], ["As", 0.6285, 0.38, 0.0504], ["As", 0.8752, 0.142, 0.0501], ["As", 0.619, 0.8782, 0.046], ["As", 0.8826, 0.643, 0.0418], ["Ga", 0.9834, 0.2582, 0.9905], ["Ga", 0.2255, 0.0275, 0.9888], ["Ga", 0.0193, 0.7661, 0.9927], ["Ga", 0.2909, 0.4677, 0.9933], ["Ga", 0.514, 0.2481, 0.002], ["Ga", 0.729, 0.0317, 0.0079], ["Ga", 0.5195, 0.7326, 0.9976], ["Ga", 0.7175, 0.5413, 0.0098], ["O", 0.6732, 0.727, 0.5257], ["O", 0.4564, 0.9953, 0.8736], ["O", 0.4469, 0.802, 0.9493], ["N", 0.279, 0.9934, 0.9297], ["N", 0.1469, 0.8708, 0.812], ["Ti", 0.9321, 0.7077, 0.6306], ["O", 0.6752, 0.6331, 0.8215], ["O", 0.6515, 0.2214, 0.7272], ["N", 0.9335, 0.7911, 0.8484], ["O", 0.5248, 0.092, 0.5168], ["O", 0.1332, 0.2562, 0.6443], ["Ti", 0.8817, 0.526, 0.547], ["N", 0.2191, 0.3711, 0.8144], ["Ti", 0.5724, 0.875, 0.7292], ["O", 0.0556, 0.1962, 0.5684], ["O", 0.8932, 0.185, 0.6362], ["Ti", 0.5807, 0.7874, 0.8226], ["N", 0.2944, 0.8346, 0.6163], ["O", 0.4515, 0.5357, 0.7634], ["Ti", 0.4866, 0.0582, 0.8171], ["O", 0.9347, 0.3854, 0.9516], ["O", 0.6642, 0.1295, 0.6375], ["N", 0.5958, 0.7384, 0.6067], ["Ti", 0.1512, 0.5194, 0.7756], ["Ti", 0.3726, 0.8669, 0.906], ["N", 0.4275, 0.7768, 0.8479], ["Ti", 0.3301, 0.9983, 0.6028], ["O", 0.7135, 0.9627, 0.5628], ["O", 0.8396, 0.9508, 0.9713], ["O", 0.0298, 0.8607, 0.9384], ["O", 0.4593, 0.2605, 0.684], ["O", 0.7375, 0.3256, 0.8929], ["O", 0.8436, 0.3438, 0.7088], ["Ti", 0.1571, 0.6053, 0.9158], ["O", 0.8846, 0.8333, 0.4888], ["Ti", 0.4463, 0.749, 0.6338], ["O", 0.4547, 0.4276, 0.8627], ["Ti", 0.3864, 0.6503, 0.7264], ["O", 0.2286, 0.2262, 0.7279], ["O", 0.5088, 0.56, 0.5094], ["O", 0.8263, 0.577, 0.9046], ["Ti", 0.6418, 0.5631, 0.765], ["Ti", 0.8765, 0.4105, 0.7702], ["O", 0.8647, 0.4129, 0.4952], ["O", 0.0754, 0.7605, 0.5919], ["N", 0.0017, 0.2844, 0.8665], ["O", 0.8564, 0.5783, 0.6526], ["O", 0.0486, 0.9458, 0.5224], ["Ti", 0.6495, 0.3577, 0.586], ["Ti", 0.0074, 0.7948, 0.7903], ["N", 0.5856, 0.9402, 0.7892], ["Ti", 0.7055, 0.315, 0.8311], ["O", 0.5159, 0.2355, 0.5872], ["O", 0.4518, 0.797, 0.6932], ["Ti", 0.247, 0.9225, 0.7606], ["Ti", 0.7753, 0.2085, 0.6737], ["N", 0.2615, 0.4893, 0.9273], ["O", 0.1948, 0.7279, 0.5207], ["N", 0.9765, 0.0176, 0.8779], ["Ti", 0.7946, 0.6799, 0.8609], ["O", 0.7103, 0.4988, 0.5605], ["O", 0.0313, 0.4215, 0.7595], ["N", 0.8696, 0.697, 0.5699], ["O", 0.3042, 0.1003, 0.5516], ["O", 0.2998, 0.4147, 0.6658], ["Ti", 0.2813, 0.2587, 0.6746], ["O", 0.0785, 0.1093, 0.9748], ["O", 0.2735, 0.5803, 0.8203], ["Ti", 0.9937, 0.7546, 0.5315], ["O", 0.0987, 0.6416, 0.9676], ["Ti", 0.5093, 0.1115, 0.6579], ["Ti", 0.3551, 0.4897, 0.6174], ["Ti", 0.8118, 0.9446, 0.8595], ["Ti", 0.3843, 0.4409, 0.8113], ["Ti", 0.7255, 0.1161, 0.7747], ["O", 0.4013, 0.6071, 0.664], ["O", 0.1486, 0.0102, 0.6032], ["O", 0.0493, 0.7556, 0.6717], ["Ti", 0.3497, 0.1247, 0.8968], ["O", 0.5642, 0.7197, 0.7586], ["O", 0.8737, 0.1721, 0.9457], ["N", 0.8299, 0.2407, 0.7958], ["N", 0.4238, 0.372, 0.976], ["O", 0.5124, 0.4641, 0.5943], ["O", 0.3036, 0.3333, 0.5851], ["Ti", 0.2526, 0.2166, 0.7882], ["O", 0.2417, 0.5729, 0.7308], ["O", 0.2025, 0.9246, 0.7038], ["O", 0.8368, 0.0166, 0.8065], ["O", 0.8354, 0.8349, 0.637], ["N", 0.711, 0.2416, 0.5441], ["O", 0.4706, 0.2132, 0.9138], ["N", 0.9903, 0.6061, 0.5081], ["Ti", 0.6269, 0.0999, 0.5634], ["Ti", 0.1301, 0.88, 0.6522], ["Ti", 0.7179, 0.1813, 0.9269], ["O", 0.345, 0.1597, 0.8362], ["O", 0.3933, 0.6473, 0.5819], ["O", 0.1476, 0.1428, 0.4858], ["Ti", 0.2293, 0.7001, 0.5774], ["O", 0.0557, 0.6462, 0.7851], ["O", 0.2043, 0.5364, 0.5935], ["Ti", 0.0626, 0.8727, 0.8781], ["O", 0.5226, 0.0171, 0.7025], ["O", 0.0535, 0.5078, 0.8818], ["N", 0.7942, 0.546, 0.7438], ["O", 0.6248, 0.6272, 0.9753], ["Ti", 0.8941, 0.4262, 0.8971], ["O", 0.3526, 0.0347, 0.7724], ["O", 0.4113, 0.3085, 0.7725], ["O", 0.7194, 0.3557, 0.6398], ["O", 0.3213, 0.7769, 0.7646], ["O", 0.7138, 0.8637, 0.7068], ["O", 0.2147, 0.7599, 0.8885], ["O", 0.9374, 0.8619, 0.742], ["O", 0.2488, 0.2619, 0.9053], ["O", 0.3682, 0.886, 0.4934], ["N", 0.611, 0.1731, 0.8155], ["Ti", 0.7269, 0.8076, 0.5803], ["Ti", 0.1249, 0.3695, 0.5749], ["Ti", 0.1341, 0.0762, 0.5382], ["N", 0.7022, 0.8155, 0.8667], ["Ti", 0.1421, 0.3628, 0.8737], ["O", 0.6246, 0.4059, 0.7886], ["Ti", 0.3929, 0.241, 0.549], ["O", 0.8358, 0.4465, 0.8289], ["O", 0.4918, 0.0039, 0.6051], ["O", 0.0027, 0.9914, 0.6628], ["O", 0.8134, 0.0755, 0.7131], ["O", 0.7285, 0.0559, 0.8898], ["Ti", 0.0422, 0.1347, 0.6281], ["Ti", 0.8637, 0.9263, 0.6953], ["Ti", 0.5385, 0.3333, 0.7325], ["Ti", 0.9694, 0.1549, 0.8307], ["Ti", 0.7701, 0.4769, 0.6862], ["Ti", 0.957, 0.0274, 0.9443], ["O", 0.9801, 0.4436, 0.5817], ["O", 0.1505, 0.3701, 0.5195], ["O", 0.3812, 0.3296, 0.4958], ["O", 0.1055, 0.1432, 0.7994], ["Ti", 0.3881, 0.366, 0.9177], ["N", 0.6376, 0.1509, 0.9778], ["O", 0.3319, 0.1075, 0.6477], ["Ti", 0.2819, 0.7395, 0.8277], ["Ti", 0.5692, 0.606, 0.5596], ["O", 0.6053, 0.4711, 0.7058]]}, "structure_after_r2scan": {"lattice_angstrom": [[11.336, 0.0, 0.0], [0.0, 11.336, 0.0], [0.0, 0.0, 30.267]], "sites_fractional": [["Ga", 0.9807, 0.9605, 0.4678], ["Ga", 0.2373, 0.2743, 0.4659], ["Ga", 0.9798, 0.4991, 0.4592], ["Ga", 0.2757, 0.7786, 0.4706], ["Ga", 0.4689, 0.9973, 0.4712], ["Ga", 0.7743, 0.2779, 0.4863], ["Ga", 0.4717, 0.4575, 0.4643], ["Ga", 0.7501, 0.7568, 0.4712], ["As", 0.1172, 0.3846, 0.416], ["As", 0.3652, 0.1314, 0.4208], ["As", 0.1268, 0.868, 0.4202], ["As", 0.3686, 0.6189, 0.4246], ["As", 0.6306, 0.3593, 0.4259], ["As", 0.8715, 0.1256, 0.4324], ["As", 0.618, 0.8822, 0.4272], ["As", 0.8543, 0.6275, 0.4172], ["Ga", 0.9942, 0.2421, 0.3763], ["Ga", 0.2488, 0.0007, 0.3745], ["Ga", 0.9966, 0.7461, 0.3742], ["Ga", 0.2504, 0.5053, 0.3726], ["Ga", 0.5003, 0.2445, 0.3756], ["Ga", 0.7476, 0.0024, 0.3784], ["Ga", 0.5008, 0.7479, 0.3775], ["Ga", 0.7393, 0.4916, 0.3742], ["As", 0.125, 0.125, 0.3277], ["As", 0.375, 0.375, 0.3277], ["As", 0.125, 0.625, 0.3277], ["As", 0.375, 0.875, 0.3277], ["As", 0.625, 0.125, 0.3277], ["As", 0.875, 0.375, 0.3277], ["As", 0.625, 0.625, 0.3277], ["As", 0.875, 0.875, 0.3277], ["Ga", 0.0, 0.0, 0.2809], ["Ga", 0.25, 0.25, 0.2809], ["Ga", 0.0, 0.5, 0.2809], ["Ga", 0.25, 0.75, 0.2809], ["Ga", 0.5, 0.0, 0.2809], ["Ga", 0.75, 0.25, 0.2809], ["Ga", 0.5, 0.5, 0.2809], ["Ga", 0.75, 0.75, 0.2809], ["As", 0.125, 0.375, 0.2341], ["As", 0.375, 0.125, 0.2341], ["As", 0.125, 0.875, 0.2341], ["As", 0.375, 0.625, 0.2341], ["As", 0.625, 0.375, 0.2341], ["As", 0.875, 0.125, 0.2341], ["As", 0.625, 0.875, 0.2341], ["As", 0.875, 0.625, 0.2341], ["Ga", 0.0, 0.25, 0.1873], ["Ga", 0.25, 0.0, 0.1873], ["Ga", 0.0, 0.75, 0.1873], ["Ga", 0.25, 0.5, 0.1873], ["Ga", 0.5, 0.25, 0.1873], ["Ga", 0.75, 0.0, 0.1873], ["Ga", 0.5, 0.75, 0.1873], ["Ga", 0.75, 0.5, 0.1873], ["As", 0.125, 0.125, 0.1405], ["As", 0.375, 0.375, 0.1405], ["As", 0.125, 0.625, 0.1405], ["As", 0.375, 0.875, 0.1405], ["As", 0.625, 0.125, 0.1405], ["As", 0.875, 0.375, 0.1405], ["As", 0.625, 0.625, 0.1405], ["As", 0.875, 0.875, 0.1405], ["Ga", 0.0036, 0.9999, 0.0927], ["Ga", 0.2495, 0.2482, 0.0908], ["Ga", 0.007, 0.4976, 0.0895], ["Ga", 0.2531, 0.747, 0.0916], ["Ga", 0.4953, 0.998, 0.0924], ["Ga", 0.7535, 0.2512, 0.0971], ["Ga", 0.498, 0.5014, 0.0937], ["Ga", 0.7527, 0.7514, 0.0931], ["As", 0.1316, 0.3695, 0.039], ["As", 0.3735, 0.1211, 0.0425], ["As", 0.137, 0.8814, 0.0435], ["As", 0.3749, 0.6184, 0.043], ["As", 0.6331, 0.3753, 0.0515], ["As", 0.8798, 0.1365, 0.0511], ["As", 0.6226, 0.8728, 0.0473], ["As", 0.8875, 0.6373, 0.0428], ["Ga", 0.9909, 0.2475, 0.9923], ["Ga", 0.2334, 0.0202, 0.989], ["Ga", 0.0255, 0.7553, 0.9943], ["Ga", 0.2979, 0.4564, 0.9946], ["Ga", 0.5238, 0.2398, 0.0041], ["Ga", 0.738, 0.0209, 0.0095], ["Ga", 0.5249, 0.7246, 0.0006], ["Ga", 0.7238, 0.5346, 0.011], ["O", 0.6807, 0.718, 0.5261], ["O", 0.4726, 0.9817, 0.8754], ["O", 0.4512, 0.7927, 0.9519], ["N", 0.2889, 0.9832, 0.9298], ["N", 0.167, 0.8557, 0.8136], ["Ti", 0.9294, 0.7022, 0.6307], ["O", 0.6906, 0.6159, 0.8229], ["O", 0.6694, 0.21, 0.7281], ["N", 0.9527, 0.7761, 0.8514], ["O", 0.5247, 0.0983, 0.5178], ["O", 0.1434, 0.2341, 0.654], ["Ti", 0.8923, 0.5198, 0.5464], ["N", 0.2353, 0.3568, 0.818], ["Ti", 0.5946, 0.8539, 0.7299], ["O", 0.0815, 0.1985, 0.5707], ["O", 0.9041, 0.1766, 0.6347], ["Ti", 0.5939, 0.767, 0.8239], ["N", 0.306, 0.8244, 0.6179], ["O", 0.4682, 0.5171, 0.7647], ["Ti", 0.5041, 0.0384, 0.8176], ["O", 0.9462, 0.3705, 0.9519], ["O", 0.6743, 0.1216, 0.636], ["N", 0.6048, 0.7323, 0.6069], ["Ti", 0.1673, 0.5054, 0.7772], ["Ti", 0.3836, 0.8541, 0.9071], ["N", 0.4408, 0.7617, 0.8501], ["Ti", 0.3392, 0.9877, 0.6038], ["O", 0.7166, 0.9586, 0.56], ["O", 0.8506, 0.9376, 0.9747], ["O", 0.0408, 0.85, 0.9401], ["O", 0.4741, 0.2392, 0.6879], ["O", 0.7484, 0.3095, 0.8931], ["O", 0.8614, 0.3286, 0.7091], ["Ti", 0.1642, 0.5919, 0.917], ["O", 0.8916, 0.8289, 0.4905], ["Ti", 0.4564, 0.7374, 0.6347], ["O", 0.4691, 0.4172, 0.865], ["Ti", 0.4037, 0.6317, 0.7266], ["O", 0.2486, 0.2142, 0.7322], ["O", 0.5173, 0.5475, 0.5106], ["O", 0.8383, 0.563, 0.9059], ["Ti", 0.6586, 0.5464, 0.7663], ["Ti", 0.8941, 0.3938, 0.7705], ["O", 0.872, 0.4103, 0.4953], ["O", 0.0869, 0.7474, 0.6003], ["N", 0.0145, 0.2698, 0.8696], ["O", 0.8593, 0.5715, 0.6536], ["O", 0.0536, 0.9455, 0.5246], ["Ti", 0.6608, 0.3528, 0.5872], ["Ti", 0.0267, 0.7825, 0.793], ["N", 0.5969, 0.915, 0.7909], ["Ti", 0.7216, 0.298, 0.8315], ["O", 0.5265, 0.2318, 0.5867], ["O", 0.4694, 0.7805, 0.6948], ["Ti", 0.2644, 0.901, 0.7599], ["Ti", 0.7891, 0.1931, 0.6735], ["N", 0.2661, 0.4727, 0.9282], ["O", 0.1991, 0.7325, 0.5243], ["N", 0.988, 0.0055, 0.8804], ["Ti", 0.8123, 0.6637, 0.8611], ["O", 0.7218, 0.4936, 0.5625], ["O", 0.0492, 0.4029, 0.7626], ["N", 0.8786, 0.6928, 0.5698], ["O", 0.3128, 0.0919, 0.5534], ["O", 0.319, 0.3955, 0.6651], ["Ti", 0.2965, 0.2418, 0.6775], ["O", 0.0863, 0.1021, 0.9759], ["O", 0.2882, 0.5645, 0.8216], ["Ti", 0.0018, 0.7509, 0.5316], ["O", 0.1039, 0.6301, 0.9684], ["Ti", 0.5235, 0.0937, 0.6588], ["Ti", 0.3657, 0.4745, 0.6159], ["Ti", 0.8259, 0.93, 0.8619], ["Ti", 0.4009, 0.4262, 0.8132], ["Ti", 0.75, 0.1051, 0.7735], ["O", 0.4117, 0.5939, 0.6647], ["O", 0.158, 0.999, 0.6049], ["O", 0.0169, 0.7745, 0.6777], ["Ti", 0.3671, 0.1109, 0.8973], ["O", 0.5787, 0.6999, 0.7597], ["O", 0.8779, 0.1576, 0.9468], ["N", 0.8484, 0.2268, 0.7961], ["N", 0.4317, 0.3629, 0.9777], ["O", 0.5249, 0.457, 0.5961], ["O", 0.3128, 0.3265, 0.5825], ["Ti", 0.2649, 0.2033, 0.7917], ["O", 0.2588, 0.5533, 0.7324], ["O", 0.2122, 0.8979, 0.7035], ["O", 0.8482, 0.0069, 0.8101], ["O", 0.8331, 0.8326, 0.6345], ["N", 0.7228, 0.237, 0.5445], ["O", 0.4859, 0.2037, 0.9148], ["N", 0.0011, 0.6042, 0.5079], ["Ti", 0.6373, 0.0989, 0.5632], ["Ti", 0.1314, 0.8713, 0.6514], ["Ti", 0.7227, 0.166, 0.9274], ["O", 0.3622, 0.1404, 0.8365], ["O", 0.4033, 0.638, 0.583], ["O", 0.1556, 0.1422, 0.4869], ["Ti", 0.239, 0.6929, 0.5794], ["O", 0.0719, 0.6326, 0.785], ["O", 0.215, 0.5273, 0.5941], ["Ti", 0.0776, 0.8631, 0.8809], ["O", 0.5524, 0.9971, 0.7022], ["O", 0.0646, 0.4946, 0.8819], ["N", 0.812, 0.5303, 0.7456], ["O", 0.6291, 0.6203, 0.9778], ["Ti", 0.9048, 0.4112, 0.8974], ["O", 0.3716, 0.0094, 0.773], ["O", 0.4306, 0.2922, 0.7764], ["O", 0.7302, 0.3448, 0.6413], ["O", 0.3366, 0.7555, 0.7659], ["O", 0.7425, 0.8364, 0.7134], ["O", 0.2273, 0.7443, 0.8901], ["O", 0.9569, 0.8685, 0.7501], ["O", 0.2641, 0.2472, 0.906], ["O", 0.3713, 0.8878, 0.4953], ["N", 0.6307, 0.1543, 0.8153], ["Ti", 0.7329, 0.8049, 0.5795], ["Ti", 0.1406, 0.3702, 0.5702], ["Ti", 0.1462, 0.0733, 0.5381], ["N", 0.7184, 0.7976, 0.8673], ["Ti", 0.1555, 0.3503, 0.8762], ["O", 0.6412, 0.3908, 0.7906], ["Ti", 0.4084, 0.2288, 0.5458], ["O", 0.8531, 0.4294, 0.8303], ["O", 0.5006, 0.995, 0.6056], ["O", 0.0167, 0.99, 0.665], ["O", 0.8271, 0.0596, 0.7121], ["O", 0.7383, 0.0346, 0.8928], ["Ti", 0.0551, 0.1276, 0.6288], ["Ti", 0.8885, 0.9024, 0.6972], ["Ti", 0.5524, 0.3176, 0.7345], ["Ti", 0.9841, 0.141, 0.8334], ["Ti", 0.7844, 0.4615, 0.6874], ["Ti", 0.9649, 0.017, 0.9466], ["O", 0.9911, 0.4397, 0.5808], ["O", 0.1617, 0.3741, 0.5152], ["O", 0.3915, 0.3225, 0.4951], ["O", 0.1209, 0.1264, 0.8038], ["Ti", 0.3996, 0.3533, 0.9194], ["N", 0.6454, 0.14, 0.9792], ["O", 0.3451, 0.091, 0.6511], ["Ti", 0.2958, 0.7236, 0.8293], ["Ti", 0.5797, 0.5995, 0.5592], ["O", 0.6218, 0.4569, 0.7082]]}, "definitions": "The barrier for holes is the channel's valence edge less the insulator's, and that for electrons is the insulator's conduction edge less the channel's. By our own rule, the glass's valence edge passes over one filled level for every 20 anions, which in oxides usually puts it 0.2 to 0.7 eV under the highest, and with nitrogen can put it further. Its conduction edge passes over up to as many empty levels that are spread over fewer than ten atoms.", "run_times": ["r²SCAN and HSE06 on the channel's crystal in our DFT code (8 atoms): 46 s on 16 vCPUs (Intel Xeon).", "melt, quench and vibrations of the glass with PET-MAD, 6 runs (107 atoms): 2,569 to 3,257 s each on 4 vCPUs (AMD EPYC).", "r²SCAN relaxation of the glass in our DFT code, 6 runs (107 atoms): 249 to 757 s each on 16 vCPUs (AMD EPYC).", "levels of the glass in our DFT code, once with HSE06 and twice with dielectric-dependent PBE0, 6 runs (107 atoms): 299 to 1,063 s each on 16 vCPUs (AMD EPYC, Intel Xeon).", "melt and quench of the insulator on the channel with PET-MAD, 10 runs (234 atoms): 559 to 3,916 s each on 16 vCPUs (AMD EPYC, Intel Xeon).", "r²SCAN relaxation of the stack in our DFT code, 10 runs (234 atoms): 244 to 543 s each on 16 vCPUs (AMD EPYC)."]}